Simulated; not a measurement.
{"series": "the passivants of one O vacancy (at O256, a vacancy of O) in a stack of SiO₂ on the polar faces of 4H-SiC, by the passivant", "what_changes": "the passivant", "about": "These values are gathered from the members' own records, and the series may have further members that aren't given here. A pair of members is compared in the methods that have both. The methods disagree on it if two put it in opposite orders, each by more than any stated margin, and it's otherwise too close to tell if one is within that margin. Signs are counted likewise. A percentage is null where the mean size is within the margin. Agreement between methods doesn't show that they're right.", "quantities": [{"quantity": "the binding energy against the free atoms or radicals, in eV, with the Fermi level at mid-gap in 4H-SiC", "methods_and_checks": ["Plane-wave PAW DFT, with waves that fade out about a cutoff of 510 eV and end at 561, the one k-point (¼, ¼, ¼) and 0.01 eV of Gaussian smearing. The meta-GGA r²SCAN and the screened hybrid HSE06 each relaxed all the atoms, at a fixed lattice. The learned potential PET-MAD proposed the forms. Each defect is in its lowest held charge, and a group such as OH is whole unless a note says otherwise. A layer's band edges are calculated apart, in the same functional on a k-mesh, and lined up by the potential at its inner atoms. They are the bulk material's, and lack a thin layer's confinement, though a monolayer's are those of the lone sheet. A crystal's have r²SCAN's shift from spin–orbit coupling, which nothing else has, and a glass's lie in the tails of its bands. Against 10 measured activation energies of H₂'s reaction with dangling bonds and of the H's loss, with zero-point terms, HSE06 was 0.35 eV off on average (16% of their size). That missed our marks, but beat predicting no change between like cases. The others' mean misses were: HISS 0.36 eV (17%), r²SCAN 0.39 eV (18%). At the Si and Ge of a channel, its barriers counted from H₂ in the gas were on average 0.33 eV too low (21%), and its energies to free an H atom 0.48 eV too high (18%). Some of the measured barriers count from H₂ dissolved in the oxide, which could move that first error by 0.1 eV (6%) either way. Those are all in Si, SiGe, SiC or SiO₂, and no other material's, passivant's or step's energy was checked. r²SCAN's anharmonic X–H stretches were on average 2.6% from 12 measured ones, some of them on free surfaces. That failed our check, as it did no better between like cases than predicting no change. Against 10 measured levels of dangling bonds at Si and SiC under SiO₂, HSE06 was 0.58 eV off on average (28% of the gap). That failed our check, as it did no better between like cases than predicting no change. On Si its +1/0 levels were on average 0.31 eV too low (28%), and its 0/−1 levels 0.13 eV too high (12%). On SiC those of a C adatom over a second-layer C, which may not be the measured centre, were 2.01 eV too high (62%). On the hollow site, which was tried afterwards, its +1/0 level was 0.43 eV too low (13%), and its 0/−1 level 0.92 eV too high (28%). Against 46 measured levels of main-group defects in bulk crystals, placed in the middle of such stacks' channels, HSE06 gave a value for 43, and was 0.13 eV off on average (7% of the gap). That missed our marks, but beat predicting no change between like cases. Against 24 measured levels of transition metals placed likewise, HSE06 was 0.18 eV off on average (13% of the gap). That passed our check. Against 9 measured levels in insulators, which are less surely assigned, HSE06 gave a value for 7, and was 0.54 eV off on average (8% of the insulator's calculated gap), mostly too low. That missed our marks, but beat predicting no change between like cases. Against 36 measured valence offsets at insulators, HSE06 was 0.73 eV off on average (36% of their size), mostly too low. That missed our marks, but beat predicting no change between like cases. HSE06's isotropic hyperfine couplings were a median of 22% from 9 measured ones. That missed our marks, but beat predicting no change between like cases. For SiO₂ on the polar faces of 4H-SiC, the HSE06 barrier for holes from 4H-SiC into amorphous SiO₂, at its (0001) face, is 0.64 eV (23%) under the median of 4 laboratories' measurements, which span 1.1 eV. For SiO₂ on the polar faces of 4H-SiC, the HSE06 barrier for electrons from the valence edge of 4H-SiC into amorphous SiO₂, at its (0001) face, is 0.72 eV (12%) under one laboratory's measurement."], "members": [{"member": "2 F", "note": "Bare: In HSE06's charge −2 one of the stack's own H atoms has left its bond (C2–H187), which makes another defect. Its energy and levels include that reaction. With the passivant: In charge −1 the atoms ended in different forms in HSE06 and r²SCAN, so part of their difference is one of structure.", "HSE06": 8.45, "HISS": 8.72, "r²SCAN": 8.9}, {"member": "2 H", "note": "In HSE06's charge +2 the passivant has left the vacancy's neighbours, and bonds only to O242, O273 and O275. That charge's energies and levels are those of the open vacancy with the passivant beside it. In HSE06's charge +1 the passivant has left the vacancy's neighbours, and bonds only to O242 and O273. That charge's energies and levels are those of the open vacancy with the passivant beside it. Bare: In HSE06's charge −2 one of the stack's own H atoms has left its bond (C2–H187), which makes another defect. Its energy and levels include that reaction.", "HSE06": 6.47, "HISS": 6.68, "r²SCAN": 6.65}, {"member": "F", "note": "Bare: In HSE06's charge −2 one of the stack's own H atoms has left its bond (C2–H187), which makes another defect. Its energy and levels include that reaction.", "HSE06": 4.58, "HISS": 4.87, "r²SCAN": 4.94}, {"member": "H", "note": "Bare: In HSE06's charge −2 one of the stack's own H atoms has left its bond (C2–H187), which makes another defect. Its energy and levels include that reaction.", "HSE06": 2.27, "HISS": 2.4, "r²SCAN": 2.45}, {"member": "H and OH", "note": "Bare: In HSE06's charge −2 one of the stack's own H atoms has left its bond (C2–H187), which makes another defect. Its energy and levels include that reaction.", "HSE06": 8.04, "HISS": 8.32, "r²SCAN": 8.29}, {"member": "N", "note": "Bare: In HSE06's charge −2 one of the stack's own H atoms has left its bond (C2–H187), which makes another defect. Its energy and levels include that reaction.", "HSE06": 4.42, "HISS": 4.36, "r²SCAN": 4.5}, {"member": "NH", "note": "In HSE06's charge +2 the group has come apart, as H284 has left it. Bare: In HSE06's charge −2 one of the stack's own H atoms has left its bond (C2–H187), which makes another defect. Its energy and levels include that reaction. With the passivant: In charge −1 the atoms ended in different forms in HSE06 and r²SCAN, so part of their difference is one of structure. With the passivant: In HSE06's charge −1 and −2 the defect's rebonding has left C32 short of a bond, about 4 Å away and 3.3 Å into the 4H-SiC from interface 2, the C face, (000-1), of 4H-SiC under SiO₂. A carrier on such an atom counts as staying at the defect, but the place given and the model of the images don't follow it there. ", "HSE06": 4.9, "HISS": 5.0, "r²SCAN": 4.96}, {"member": "S", "note": "Bare: In HSE06's charge −2 one of the stack's own H atoms has left its bond (C2–H187), which makes another defect. Its energy and levels include that reaction.", "HSE06": 3.44, "HISS": 3.49, "r²SCAN": 3.59}], "agreement": {"margin": 0.05, "all methods": {"on_each_member's_sign": {"agree": 8, "disagree": 0}, "on_each_pair's_order": {"agree": 27, "disagree": 0, "too_close_to_tell": 1}}, "HISS against HSE06": {"on_each_member's_sign": {"agree": 8, "disagree": 0}, "on_each_pair's_order": {"agree": 28, "disagree": 0}, "mean_difference": 0.159, "mean_absolute_difference_as_percent_of_the_mean_size": 3.3, "mean_absolute_difference_in_changes_between_members_as_percent_of_their_mean_size": 5.8}, "r²SCAN against HSE06": {"on_each_member's_sign": {"agree": 8, "disagree": 0}, "on_each_pair's_order": {"agree": 27, "disagree": 0, "too_close_to_tell": 1}, "mean_difference": 0.214, "mean_absolute_difference_as_percent_of_the_mean_size": 4.0, "mean_absolute_difference_in_changes_between_members_as_percent_of_their_mean_size": 6.1}}}, {"quantity": "the energy that passivation takes up, in eV, with atoms exchanged with their elements and the Fermi level at mid-gap in 4H-SiC", "methods_and_checks": ["Plane-wave PAW DFT, with waves that fade out about a cutoff of 510 eV and end at 561, the one k-point (¼, ¼, ¼) and 0.01 eV of Gaussian smearing. The meta-GGA r²SCAN and the screened hybrid HSE06 each relaxed all the atoms, at a fixed lattice. The learned potential PET-MAD proposed the forms. Each defect is in its lowest held charge, and a group such as OH is whole unless a note says otherwise. A layer's band edges are calculated apart, in the same functional on a k-mesh, and lined up by the potential at its inner atoms. They are the bulk material's, and lack a thin layer's confinement, though a monolayer's are those of the lone sheet. A crystal's have r²SCAN's shift from spin–orbit coupling, which nothing else has, and a glass's lie in the tails of its bands. Against 10 measured activation energies of H₂'s reaction with dangling bonds and of the H's loss, with zero-point terms, HSE06 was 0.35 eV off on average (16% of their size). That missed our marks, but beat predicting no change between like cases. The others' mean misses were: HISS 0.36 eV (17%), r²SCAN 0.39 eV (18%). At the Si and Ge of a channel, its barriers counted from H₂ in the gas were on average 0.33 eV too low (21%), and its energies to free an H atom 0.48 eV too high (18%). Some of the measured barriers count from H₂ dissolved in the oxide, which could move that first error by 0.1 eV (6%) either way. Those are all in Si, SiGe, SiC or SiO₂, and no other material's, passivant's or step's energy was checked. r²SCAN's anharmonic X–H stretches were on average 2.6% from 12 measured ones, some of them on free surfaces. That failed our check, as it did no better between like cases than predicting no change. Against 10 measured levels of dangling bonds at Si and SiC under SiO₂, HSE06 was 0.58 eV off on average (28% of the gap). That failed our check, as it did no better between like cases than predicting no change. On Si its +1/0 levels were on average 0.31 eV too low (28%), and its 0/−1 levels 0.13 eV too high (12%). On SiC those of a C adatom over a second-layer C, which may not be the measured centre, were 2.01 eV too high (62%). On the hollow site, which was tried afterwards, its +1/0 level was 0.43 eV too low (13%), and its 0/−1 level 0.92 eV too high (28%). Against 46 measured levels of main-group defects in bulk crystals, placed in the middle of such stacks' channels, HSE06 gave a value for 43, and was 0.13 eV off on average (7% of the gap). That missed our marks, but beat predicting no change between like cases. Against 24 measured levels of transition metals placed likewise, HSE06 was 0.18 eV off on average (13% of the gap). That passed our check. Against 9 measured levels in insulators, which are less surely assigned, HSE06 gave a value for 7, and was 0.54 eV off on average (8% of the insulator's calculated gap), mostly too low. That missed our marks, but beat predicting no change between like cases. Against 36 measured valence offsets at insulators, HSE06 was 0.73 eV off on average (36% of their size), mostly too low. That missed our marks, but beat predicting no change between like cases. HSE06's isotropic hyperfine couplings were a median of 22% from 9 measured ones. That missed our marks, but beat predicting no change between like cases. For SiO₂ on the polar faces of 4H-SiC, the HSE06 barrier for holes from 4H-SiC into amorphous SiO₂, at its (0001) face, is 0.64 eV (23%) under the median of 4 laboratories' measurements, which span 1.1 eV. For SiO₂ on the polar faces of 4H-SiC, the HSE06 barrier for electrons from the valence edge of 4H-SiC into amorphous SiO₂, at its (0001) face, is 0.72 eV (12%) under one laboratory's measurement."], "members": [{"member": "2 F", "note": "Bare: In HSE06's charge −2 one of the stack's own H atoms has left its bond (C2–H187), which makes another defect. Its energy and levels include that reaction. With the passivant: In charge −1 the atoms ended in different forms in HSE06 and r²SCAN, so part of their difference is one of structure.", "HSE06": -6.9, "HISS": -7.42, "r²SCAN": -7.18}, {"member": "2 H", "note": "In HSE06's charge +2 the passivant has left the vacancy's neighbours, and bonds only to O242, O273 and O275. That charge's energies and levels are those of the open vacancy with the passivant beside it. In HSE06's charge +1 the passivant has left the vacancy's neighbours, and bonds only to O242 and O273. That charge's energies and levels are those of the open vacancy with the passivant beside it. Bare: In HSE06's charge −2 one of the stack's own H atoms has left its bond (C2–H187), which makes another defect. Its energy and levels include that reaction.", "HSE06": -1.94, "HISS": -2.16, "r²SCAN": -1.98}, {"member": "F", "note": "Bare: In HSE06's charge −2 one of the stack's own H atoms has left its bond (C2–H187), which makes another defect. Its energy and levels include that reaction.", "HSE06": -3.81, "HISS": -4.22, "r²SCAN": -4.08}, {"member": "H", "note": "Bare: In HSE06's charge −2 one of the stack's own H atoms has left its bond (C2–H187), which makes another defect. Its energy and levels include that reaction.", "HSE06": 0.0, "HISS": -0.14, "r²SCAN": -0.11}, {"member": "H and OH", "note": "Bare: In HSE06's charge −2 one of the stack's own H atoms has left its bond (C2–H187), which makes another defect. Its energy and levels include that reaction.", "HSE06": -5.38, "HISS": -5.83, "r²SCAN": -5.5}, {"member": "N", "note": "Bare: In HSE06's charge −2 one of the stack's own H atoms has left its bond (C2–H187), which makes another defect. Its energy and levels include that reaction.", "HSE06": 0.49, "HISS": 0.33, "r²SCAN": 0.29}, {"member": "NH", "note": "In HSE06's charge +2 the group has come apart, as H284 has left it. Bare: In HSE06's charge −2 one of the stack's own H atoms has left its bond (C2–H187), which makes another defect. Its energy and levels include that reaction. With the passivant: In charge −1 the atoms ended in different forms in HSE06 and r²SCAN, so part of their difference is one of structure. With the passivant: In HSE06's charge −1 and −2 the defect's rebonding has left C32 short of a bond, about 4 Å away and 3.3 Å into the 4H-SiC from interface 2, the C face, (000-1), of 4H-SiC under SiO₂. A carrier on such an atom counts as staying at the defect, but the place given and the model of the images don't follow it there. ", "HSE06": -1.43, "HISS": -1.69, "r²SCAN": -1.5}, {"member": "S", "note": "Bare: In HSE06's charge −2 one of the stack's own H atoms has left its bond (C2–H187), which makes another defect. Its energy and levels include that reaction.", "HSE06": -0.6, "HISS": -0.79, "r²SCAN": -0.65}], "agreement": {"margin": 0.05, "all methods": {"on_each_member's_sign": {"agree": 7, "disagree": 0, "too_close_to_tell": 1}, "on_each_pair's_order": {"agree": 28, "disagree": 0}}, "HISS against HSE06": {"on_each_member's_sign": {"agree": 7, "disagree": 0, "too_close_to_tell": 1}, "on_each_pair's_order": {"agree": 28, "disagree": 0}, "mean_difference": -0.294, "mean_absolute_difference_as_percent_of_the_mean_size": 11.4, "mean_absolute_difference_in_changes_between_members_as_percent_of_their_mean_size": 5.4}, "r²SCAN against HSE06": {"on_each_member's_sign": {"agree": 7, "disagree": 0, "too_close_to_tell": 1}, "on_each_pair's_order": {"agree": 28, "disagree": 0}, "mean_difference": -0.142, "mean_absolute_difference_as_percent_of_the_mean_size": 5.5, "mean_absolute_difference_in_changes_between_members_as_percent_of_their_mean_size": 3.6}}}, {"quantity": "the level 0/−1 with the passivant, in eV over the valence edge of 4H-SiC", "methods_and_checks": ["Plane-wave PAW DFT, with waves that fade out about a cutoff of 510 eV and end at 561, the one k-point (¼, ¼, ¼) and 0.01 eV of Gaussian smearing. The meta-GGA r²SCAN and the screened hybrid HSE06 each relaxed all the atoms, at a fixed lattice. The learned potential PET-MAD proposed the forms. Each defect is in its lowest held charge, and a group such as OH is whole unless a note says otherwise. A layer's band edges are calculated apart, in the same functional on a k-mesh, and lined up by the potential at its inner atoms. They are the bulk material's, and lack a thin layer's confinement, though a monolayer's are those of the lone sheet. A crystal's have r²SCAN's shift from spin–orbit coupling, which nothing else has, and a glass's lie in the tails of its bands. Against 10 measured activation energies of H₂'s reaction with dangling bonds and of the H's loss, with zero-point terms, HSE06 was 0.35 eV off on average (16% of their size). That missed our marks, but beat predicting no change between like cases. The others' mean misses were: HISS 0.36 eV (17%), r²SCAN 0.39 eV (18%). At the Si and Ge of a channel, its barriers counted from H₂ in the gas were on average 0.33 eV too low (21%), and its energies to free an H atom 0.48 eV too high (18%). Some of the measured barriers count from H₂ dissolved in the oxide, which could move that first error by 0.1 eV (6%) either way. Those are all in Si, SiGe, SiC or SiO₂, and no other material's, passivant's or step's energy was checked. r²SCAN's anharmonic X–H stretches were on average 2.6% from 12 measured ones, some of them on free surfaces. That failed our check, as it did no better between like cases than predicting no change. Against 10 measured levels of dangling bonds at Si and SiC under SiO₂, HSE06 was 0.58 eV off on average (28% of the gap). That failed our check, as it did no better between like cases than predicting no change. On Si its +1/0 levels were on average 0.31 eV too low (28%), and its 0/−1 levels 0.13 eV too high (12%). On SiC those of a C adatom over a second-layer C, which may not be the measured centre, were 2.01 eV too high (62%). On the hollow site, which was tried afterwards, its +1/0 level was 0.43 eV too low (13%), and its 0/−1 level 0.92 eV too high (28%). Against 46 measured levels of main-group defects in bulk crystals, placed in the middle of such stacks' channels, HSE06 gave a value for 43, and was 0.13 eV off on average (7% of the gap). That missed our marks, but beat predicting no change between like cases. Against 24 measured levels of transition metals placed likewise, HSE06 was 0.18 eV off on average (13% of the gap). That passed our check. Against 9 measured levels in insulators, which are less surely assigned, HSE06 gave a value for 7, and was 0.54 eV off on average (8% of the insulator's calculated gap), mostly too low. That missed our marks, but beat predicting no change between like cases. Against 36 measured valence offsets at insulators, HSE06 was 0.73 eV off on average (36% of their size), mostly too low. That missed our marks, but beat predicting no change between like cases. HSE06's isotropic hyperfine couplings were a median of 22% from 9 measured ones. That missed our marks, but beat predicting no change between like cases. For SiO₂ on the polar faces of 4H-SiC, the HSE06 barrier for holes from 4H-SiC into amorphous SiO₂, at its (0001) face, is 0.64 eV (23%) under the median of 4 laboratories' measurements, which span 1.1 eV. For SiO₂ on the polar faces of 4H-SiC, the HSE06 barrier for electrons from the valence edge of 4H-SiC into amorphous SiO₂, at its (0001) face, is 0.72 eV (12%) under one laboratory's measurement."], "members": [{"member": "2 F", "note": "In HSE06 these two charges are never the lowest together. Bare: In HSE06's charge −2 one of the stack's own H atoms has left its bond (C2–H187), which makes another defect. Its energy and levels include that reaction. With the passivant: In charge −1 the atoms ended in different forms in HSE06 and r²SCAN, so part of their difference is one of structure.", "HSE06": 2.69, "HISS": 2.99, "TASK": 2.16, "r²SCAN": 2.04}, {"member": "F", "note": "Bare: In HSE06's charge −2 one of the stack's own H atoms has left its bond (C2–H187), which makes another defect. Its energy and levels include that reaction.", "HSE06": 1.8, "HISS": 2.22, "TASK": 1.38, "r²SCAN": 1.39}, {"member": "H", "note": "Bare: In HSE06's charge −2 one of the stack's own H atoms has left its bond (C2–H187), which makes another defect. Its energy and levels include that reaction.", "HSE06": 2.71, "HISS": 3.14, "TASK": 2.31, "r²SCAN": 2.28}, {"member": "N", "note": "Bare: In HSE06's charge −2 one of the stack's own H atoms has left its bond (C2–H187), which makes another defect. Its energy and levels include that reaction.", "HSE06": 2.06, "HISS": 2.42, "TASK": 1.68, "r²SCAN": 1.67}, {"member": "NH", "note": "In HSE06 these two charges are never the lowest together. In HSE06's charge +2 the group has come apart, as H284 has left it. Bare: In HSE06's charge −2 one of the stack's own H atoms has left its bond (C2–H187), which makes another defect. Its energy and levels include that reaction. With the passivant: In charge −1 the atoms ended in different forms in HSE06 and r²SCAN, so part of their difference is one of structure. With the passivant: In HSE06's charge −1 and −2 the defect's rebonding has left C32 short of a bond, about 4 Å away and 3.3 Å into the 4H-SiC from interface 2, the C face, (000-1), of 4H-SiC under SiO₂. A carrier on such an atom counts as staying at the defect, but the place given and the model of the images don't follow it there. ", "HSE06": 4.41, "HISS": 4.73, "TASK": 3.8, "r²SCAN": 3.71}, {"member": "S", "note": "In HSE06 these two charges are never the lowest together. Bare: In HSE06's charge −2 one of the stack's own H atoms has left its bond (C2–H187), which makes another defect. Its energy and levels include that reaction.", "HSE06": 4.26, "HISS": 4.69, "TASK": 3.95, "r²SCAN": 3.68}], "agreement": {"margin": 0.05, "HISS against HSE06": {"on_each_member's_sign": {"agree": 6, "disagree": 0}, "on_each_pair's_order": {"agree": 13, "disagree": 0, "too_close_to_tell": 2}, "mean_difference": 0.377, "mean_absolute_difference_as_percent_of_the_mean_size": 12.6, "mean_absolute_difference_in_changes_between_members_as_percent_of_their_mean_size": 5.3}, "TASK against HSE06": {"on_each_member's_sign": {"agree": 6, "disagree": 0}, "on_each_pair's_order": {"agree": 13, "disagree": 1, "too_close_to_tell": 1}, "mean_difference": -0.442, "mean_absolute_difference_as_percent_of_the_mean_size": 14.8, "mean_absolute_difference_in_changes_between_members_as_percent_of_their_mean_size": 10.0}, "r²SCAN against HSE06": {"on_each_member's_sign": {"agree": 6, "disagree": 0}, "on_each_pair's_order": {"agree": 13, "disagree": 0, "too_close_to_tell": 2}, "mean_difference": -0.527, "mean_absolute_difference_as_percent_of_the_mean_size": 17.6, "mean_absolute_difference_in_changes_between_members_as_percent_of_their_mean_size": 12.3}}}, {"quantity": "the level 0/−2 with the passivant, in eV over the valence edge of 4H-SiC", "methods_and_checks": ["Plane-wave PAW DFT, with waves that fade out about a cutoff of 510 eV and end at 561, the one k-point (¼, ¼, ¼) and 0.01 eV of Gaussian smearing. The meta-GGA r²SCAN and the screened hybrid HSE06 each relaxed all the atoms, at a fixed lattice. The learned potential PET-MAD proposed the forms. Each defect is in its lowest held charge, and a group such as OH is whole unless a note says otherwise. A layer's band edges are calculated apart, in the same functional on a k-mesh, and lined up by the potential at its inner atoms. They are the bulk material's, and lack a thin layer's confinement, though a monolayer's are those of the lone sheet. A crystal's have r²SCAN's shift from spin–orbit coupling, which nothing else has, and a glass's lie in the tails of its bands. Against 10 measured activation energies of H₂'s reaction with dangling bonds and of the H's loss, with zero-point terms, HSE06 was 0.35 eV off on average (16% of their size). That missed our marks, but beat predicting no change between like cases. The others' mean misses were: HISS 0.36 eV (17%), r²SCAN 0.39 eV (18%). At the Si and Ge of a channel, its barriers counted from H₂ in the gas were on average 0.33 eV too low (21%), and its energies to free an H atom 0.48 eV too high (18%). Some of the measured barriers count from H₂ dissolved in the oxide, which could move that first error by 0.1 eV (6%) either way. Those are all in Si, SiGe, SiC or SiO₂, and no other material's, passivant's or step's energy was checked. r²SCAN's anharmonic X–H stretches were on average 2.6% from 12 measured ones, some of them on free surfaces. That failed our check, as it did no better between like cases than predicting no change. Against 10 measured levels of dangling bonds at Si and SiC under SiO₂, HSE06 was 0.58 eV off on average (28% of the gap). That failed our check, as it did no better between like cases than predicting no change. On Si its +1/0 levels were on average 0.31 eV too low (28%), and its 0/−1 levels 0.13 eV too high (12%). On SiC those of a C adatom over a second-layer C, which may not be the measured centre, were 2.01 eV too high (62%). On the hollow site, which was tried afterwards, its +1/0 level was 0.43 eV too low (13%), and its 0/−1 level 0.92 eV too high (28%). Against 46 measured levels of main-group defects in bulk crystals, placed in the middle of such stacks' channels, HSE06 gave a value for 43, and was 0.13 eV off on average (7% of the gap). That missed our marks, but beat predicting no change between like cases. Against 24 measured levels of transition metals placed likewise, HSE06 was 0.18 eV off on average (13% of the gap). That passed our check. Against 9 measured levels in insulators, which are less surely assigned, HSE06 gave a value for 7, and was 0.54 eV off on average (8% of the insulator's calculated gap), mostly too low. That missed our marks, but beat predicting no change between like cases. Against 36 measured valence offsets at insulators, HSE06 was 0.73 eV off on average (36% of their size), mostly too low. That missed our marks, but beat predicting no change between like cases. HSE06's isotropic hyperfine couplings were a median of 22% from 9 measured ones. That missed our marks, but beat predicting no change between like cases. For SiO₂ on the polar faces of 4H-SiC, the HSE06 barrier for holes from 4H-SiC into amorphous SiO₂, at its (0001) face, is 0.64 eV (23%) under the median of 4 laboratories' measurements, which span 1.1 eV. For SiO₂ on the polar faces of 4H-SiC, the HSE06 barrier for electrons from the valence edge of 4H-SiC into amorphous SiO₂, at its (0001) face, is 0.72 eV (12%) under one laboratory's measurement."], "members": [{"member": "2 F", "note": "Bare: In HSE06's charge −2 one of the stack's own H atoms has left its bond (C2–H187), which makes another defect. Its energy and levels include that reaction. With the passivant: In charge −1 the atoms ended in different forms in HSE06 and r²SCAN, so part of their difference is one of structure.", "HSE06": 2.59, "HISS": 2.97, "TASK": 2.14, "r²SCAN": 2.06}, {"member": "NH", "note": "In HSE06's charge +2 the group has come apart, as H284 has left it. Bare: In HSE06's charge −2 one of the stack's own H atoms has left its bond (C2–H187), which makes another defect. Its energy and levels include that reaction. With the passivant: In charge −1 the atoms ended in different forms in HSE06 and r²SCAN, so part of their difference is one of structure. With the passivant: In HSE06's charge −1 and −2 the defect's rebonding has left C32 short of a bond, about 4 Å away and 3.3 Å into the 4H-SiC from interface 2, the C face, (000-1), of 4H-SiC under SiO₂. A carrier on such an atom counts as staying at the defect, but the place given and the model of the images don't follow it there. ", "HSE06": 3.69, "HISS": 4.07, "TASK": 3.23, "r²SCAN": 3.16}, {"member": "S", "note": "Bare: In HSE06's charge −2 one of the stack's own H atoms has left its bond (C2–H187), which makes another defect. Its energy and levels include that reaction.", "HSE06": 4.01, "HISS": 4.44, "TASK": 3.69, "r²SCAN": 3.52}], "agreement": {"margin": 0.05, "HISS against HSE06": {"on_each_member's_sign": {"agree": 3, "disagree": 0}, "on_each_pair's_order": {"agree": 3, "disagree": 0}, "mean_difference": 0.397, "mean_absolute_difference_as_percent_of_the_mean_size": 11.6, "mean_absolute_difference_in_changes_between_members_as_percent_of_their_mean_size": 3.5}, "TASK against HSE06": {"on_each_member's_sign": {"agree": 3, "disagree": 0}, "on_each_pair's_order": {"agree": 3, "disagree": 0}, "mean_difference": -0.41, "mean_absolute_difference_as_percent_of_the_mean_size": 12.0, "mean_absolute_difference_in_changes_between_members_as_percent_of_their_mean_size": 9.9}, "r²SCAN against HSE06": {"on_each_member's_sign": {"agree": 3, "disagree": 0}, "on_each_pair's_order": {"agree": 3, "disagree": 0}, "mean_difference": -0.517, "mean_absolute_difference_as_percent_of_the_mean_size": 15.1, "mean_absolute_difference_in_changes_between_members_as_percent_of_their_mean_size": 2.8}}}, {"quantity": "the level −1/−2 with the passivant, in eV over the valence edge of 4H-SiC", "methods_and_checks": ["Plane-wave PAW DFT, with waves that fade out about a cutoff of 510 eV and end at 561, the one k-point (¼, ¼, ¼) and 0.01 eV of Gaussian smearing. The meta-GGA r²SCAN and the screened hybrid HSE06 each relaxed all the atoms, at a fixed lattice. The learned potential PET-MAD proposed the forms. Each defect is in its lowest held charge, and a group such as OH is whole unless a note says otherwise. A layer's band edges are calculated apart, in the same functional on a k-mesh, and lined up by the potential at its inner atoms. They are the bulk material's, and lack a thin layer's confinement, though a monolayer's are those of the lone sheet. A crystal's have r²SCAN's shift from spin–orbit coupling, which nothing else has, and a glass's lie in the tails of its bands. Against 10 measured activation energies of H₂'s reaction with dangling bonds and of the H's loss, with zero-point terms, HSE06 was 0.35 eV off on average (16% of their size). That missed our marks, but beat predicting no change between like cases. The others' mean misses were: HISS 0.36 eV (17%), r²SCAN 0.39 eV (18%). At the Si and Ge of a channel, its barriers counted from H₂ in the gas were on average 0.33 eV too low (21%), and its energies to free an H atom 0.48 eV too high (18%). Some of the measured barriers count from H₂ dissolved in the oxide, which could move that first error by 0.1 eV (6%) either way. Those are all in Si, SiGe, SiC or SiO₂, and no other material's, passivant's or step's energy was checked. r²SCAN's anharmonic X–H stretches were on average 2.6% from 12 measured ones, some of them on free surfaces. That failed our check, as it did no better between like cases than predicting no change. Against 10 measured levels of dangling bonds at Si and SiC under SiO₂, HSE06 was 0.58 eV off on average (28% of the gap). That failed our check, as it did no better between like cases than predicting no change. On Si its +1/0 levels were on average 0.31 eV too low (28%), and its 0/−1 levels 0.13 eV too high (12%). On SiC those of a C adatom over a second-layer C, which may not be the measured centre, were 2.01 eV too high (62%). On the hollow site, which was tried afterwards, its +1/0 level was 0.43 eV too low (13%), and its 0/−1 level 0.92 eV too high (28%). Against 46 measured levels of main-group defects in bulk crystals, placed in the middle of such stacks' channels, HSE06 gave a value for 43, and was 0.13 eV off on average (7% of the gap). That missed our marks, but beat predicting no change between like cases. Against 24 measured levels of transition metals placed likewise, HSE06 was 0.18 eV off on average (13% of the gap). That passed our check. Against 9 measured levels in insulators, which are less surely assigned, HSE06 gave a value for 7, and was 0.54 eV off on average (8% of the insulator's calculated gap), mostly too low. That missed our marks, but beat predicting no change between like cases. Against 36 measured valence offsets at insulators, HSE06 was 0.73 eV off on average (36% of their size), mostly too low. That missed our marks, but beat predicting no change between like cases. HSE06's isotropic hyperfine couplings were a median of 22% from 9 measured ones. That missed our marks, but beat predicting no change between like cases. For SiO₂ on the polar faces of 4H-SiC, the HSE06 barrier for holes from 4H-SiC into amorphous SiO₂, at its (0001) face, is 0.64 eV (23%) under the median of 4 laboratories' measurements, which span 1.1 eV. For SiO₂ on the polar faces of 4H-SiC, the HSE06 barrier for electrons from the valence edge of 4H-SiC into amorphous SiO₂, at its (0001) face, is 0.72 eV (12%) under one laboratory's measurement."], "members": [{"member": "2 F", "note": "In HSE06 these two charges are never the lowest together. Bare: In HSE06's charge −2 one of the stack's own H atoms has left its bond (C2–H187), which makes another defect. Its energy and levels include that reaction. With the passivant: In charge −1 the atoms ended in different forms in HSE06 and r²SCAN, so part of their difference is one of structure.", "HSE06": 2.49, "HISS": 2.95, "TASK": 2.12, "r²SCAN": 2.09}, {"member": "NH", "note": "In HSE06 these two charges are never the lowest together. In HSE06's charge +2 the group has come apart, as H284 has left it. Bare: In HSE06's charge −2 one of the stack's own H atoms has left its bond (C2–H187), which makes another defect. Its energy and levels include that reaction. With the passivant: In charge −1 the atoms ended in different forms in HSE06 and r²SCAN, so part of their difference is one of structure. With the passivant: In HSE06's charge −1 and −2 the defect's rebonding has left C32 short of a bond, about 4 Å away and 3.3 Å into the 4H-SiC from interface 2, the C face, (000-1), of 4H-SiC under SiO₂. A carrier on such an atom counts as staying at the defect, but the place given and the model of the images don't follow it there. ", "HSE06": 2.98, "HISS": 3.4, "TASK": 2.65, "r²SCAN": 2.6}, {"member": "S", "note": "In HSE06 these two charges are never the lowest together. Bare: In HSE06's charge −2 one of the stack's own H atoms has left its bond (C2–H187), which makes another defect. Its energy and levels include that reaction.", "HSE06": 3.75, "HISS": 4.2, "TASK": 3.43, "r²SCAN": 3.35}], "agreement": {"margin": 0.05, "HISS against HSE06": {"on_each_member's_sign": {"agree": 3, "disagree": 0}, "on_each_pair's_order": {"agree": 3, "disagree": 0}, "mean_difference": 0.443, "mean_absolute_difference_as_percent_of_the_mean_size": 14.4, "mean_absolute_difference_in_changes_between_members_as_percent_of_their_mean_size": 3.2}, "TASK against HSE06": {"on_each_member's_sign": {"agree": 3, "disagree": 0}, "on_each_pair's_order": {"agree": 3, "disagree": 0}, "mean_difference": -0.34, "mean_absolute_difference_as_percent_of_the_mean_size": 11.1, "mean_absolute_difference_in_changes_between_members_as_percent_of_their_mean_size": 4.0}, "r²SCAN against HSE06": {"on_each_member's_sign": {"agree": 3, "disagree": 0}, "on_each_pair's_order": {"agree": 3, "disagree": 0}, "mean_difference": -0.393, "mean_absolute_difference_as_percent_of_the_mean_size": 12.8, "mean_absolute_difference_in_changes_between_members_as_percent_of_their_mean_size": 1.6}}}, {"quantity": "the level +2/+1 with the passivant, in eV over the valence edge of 4H-SiC", "methods_and_checks": ["Plane-wave PAW DFT, with waves that fade out about a cutoff of 510 eV and end at 561, the one k-point (¼, ¼, ¼) and 0.01 eV of Gaussian smearing. The meta-GGA r²SCAN and the screened hybrid HSE06 each relaxed all the atoms, at a fixed lattice. The learned potential PET-MAD proposed the forms. Each defect is in its lowest held charge, and a group such as OH is whole unless a note says otherwise. A layer's band edges are calculated apart, in the same functional on a k-mesh, and lined up by the potential at its inner atoms. They are the bulk material's, and lack a thin layer's confinement, though a monolayer's are those of the lone sheet. A crystal's have r²SCAN's shift from spin–orbit coupling, which nothing else has, and a glass's lie in the tails of its bands. Against 10 measured activation energies of H₂'s reaction with dangling bonds and of the H's loss, with zero-point terms, HSE06 was 0.35 eV off on average (16% of their size). That missed our marks, but beat predicting no change between like cases. The others' mean misses were: HISS 0.36 eV (17%), r²SCAN 0.39 eV (18%). At the Si and Ge of a channel, its barriers counted from H₂ in the gas were on average 0.33 eV too low (21%), and its energies to free an H atom 0.48 eV too high (18%). Some of the measured barriers count from H₂ dissolved in the oxide, which could move that first error by 0.1 eV (6%) either way. Those are all in Si, SiGe, SiC or SiO₂, and no other material's, passivant's or step's energy was checked. r²SCAN's anharmonic X–H stretches were on average 2.6% from 12 measured ones, some of them on free surfaces. That failed our check, as it did no better between like cases than predicting no change. Against 10 measured levels of dangling bonds at Si and SiC under SiO₂, HSE06 was 0.58 eV off on average (28% of the gap). That failed our check, as it did no better between like cases than predicting no change. On Si its +1/0 levels were on average 0.31 eV too low (28%), and its 0/−1 levels 0.13 eV too high (12%). On SiC those of a C adatom over a second-layer C, which may not be the measured centre, were 2.01 eV too high (62%). On the hollow site, which was tried afterwards, its +1/0 level was 0.43 eV too low (13%), and its 0/−1 level 0.92 eV too high (28%). Against 46 measured levels of main-group defects in bulk crystals, placed in the middle of such stacks' channels, HSE06 gave a value for 43, and was 0.13 eV off on average (7% of the gap). That missed our marks, but beat predicting no change between like cases. Against 24 measured levels of transition metals placed likewise, HSE06 was 0.18 eV off on average (13% of the gap). That passed our check. Against 9 measured levels in insulators, which are less surely assigned, HSE06 gave a value for 7, and was 0.54 eV off on average (8% of the insulator's calculated gap), mostly too low. That missed our marks, but beat predicting no change between like cases. Against 36 measured valence offsets at insulators, HSE06 was 0.73 eV off on average (36% of their size), mostly too low. That missed our marks, but beat predicting no change between like cases. HSE06's isotropic hyperfine couplings were a median of 22% from 9 measured ones. That missed our marks, but beat predicting no change between like cases. For SiO₂ on the polar faces of 4H-SiC, the HSE06 barrier for holes from 4H-SiC into amorphous SiO₂, at its (0001) face, is 0.64 eV (23%) under the median of 4 laboratories' measurements, which span 1.1 eV. For SiO₂ on the polar faces of 4H-SiC, the HSE06 barrier for electrons from the valence edge of 4H-SiC into amorphous SiO₂, at its (0001) face, is 0.72 eV (12%) under one laboratory's measurement."], "members": [{"member": "2 H", "note": "In HSE06 these two charges are never the lowest together. In HSE06's charge +2 the passivant has left the vacancy's neighbours, and bonds only to O242, O273 and O275. That charge's energies and levels are those of the open vacancy with the passivant beside it. In HSE06's charge +1 the passivant has left the vacancy's neighbours, and bonds only to O242 and O273. That charge's energies and levels are those of the open vacancy with the passivant beside it. Bare: In HSE06's charge −2 one of the stack's own H atoms has left its bond (C2–H187), which makes another defect. Its energy and levels include that reaction.", "HSE06": 1.67, "HISS": 1.89, "TASK": 1.51, "r²SCAN": 1.2}, {"member": "NH", "note": "In HSE06's charge +2 the group has come apart, as H284 has left it. Bare: In HSE06's charge −2 one of the stack's own H atoms has left its bond (C2–H187), which makes another defect. Its energy and levels include that reaction. With the passivant: In charge −1 the atoms ended in different forms in HSE06 and r²SCAN, so part of their difference is one of structure. With the passivant: In HSE06's charge −1 and −2 the defect's rebonding has left C32 short of a bond, about 4 Å away and 3.3 Å into the 4H-SiC from interface 2, the C face, (000-1), of 4H-SiC under SiO₂. A carrier on such an atom counts as staying at the defect, but the place given and the model of the images don't follow it there. ", "HSE06": -1.35, "HISS": -1.15, "TASK": -1.9, "r²SCAN": -1.85}], "agreement": {"margin": 0.05, "HISS against HSE06": {"on_each_member's_sign": {"agree": 2, "disagree": 0}, "on_each_pair's_order": {"agree": 1, "disagree": 0}, "mean_difference": 0.21, "mean_absolute_difference_as_percent_of_the_mean_size": 13.9, "mean_absolute_difference_in_changes_between_members_as_percent_of_their_mean_size": 0.7}, "TASK against HSE06": {"on_each_member's_sign": {"agree": 2, "disagree": 0}, "on_each_pair's_order": {"agree": 1, "disagree": 0}, "mean_difference": -0.355, "mean_absolute_difference_as_percent_of_the_mean_size": 23.5, "mean_absolute_difference_in_changes_between_members_as_percent_of_their_mean_size": 12.9}, "r²SCAN against HSE06": {"on_each_member's_sign": {"agree": 2, "disagree": 0}, "on_each_pair's_order": {"agree": 1, "disagree": 0}, "mean_difference": -0.485, "mean_absolute_difference_as_percent_of_the_mean_size": 32.1, "mean_absolute_difference_in_changes_between_members_as_percent_of_their_mean_size": 1.0}}}, {"quantity": "the level +1/0 with the passivant, in eV over the valence edge of 4H-SiC", "methods_and_checks": ["Plane-wave PAW DFT, with waves that fade out about a cutoff of 510 eV and end at 561, the one k-point (¼, ¼, ¼) and 0.01 eV of Gaussian smearing. The meta-GGA r²SCAN and the screened hybrid HSE06 each relaxed all the atoms, at a fixed lattice. The learned potential PET-MAD proposed the forms. Each defect is in its lowest held charge, and a group such as OH is whole unless a note says otherwise. A layer's band edges are calculated apart, in the same functional on a k-mesh, and lined up by the potential at its inner atoms. They are the bulk material's, and lack a thin layer's confinement, though a monolayer's are those of the lone sheet. A crystal's have r²SCAN's shift from spin–orbit coupling, which nothing else has, and a glass's lie in the tails of its bands. Against 10 measured activation energies of H₂'s reaction with dangling bonds and of the H's loss, with zero-point terms, HSE06 was 0.35 eV off on average (16% of their size). That missed our marks, but beat predicting no change between like cases. The others' mean misses were: HISS 0.36 eV (17%), r²SCAN 0.39 eV (18%). At the Si and Ge of a channel, its barriers counted from H₂ in the gas were on average 0.33 eV too low (21%), and its energies to free an H atom 0.48 eV too high (18%). Some of the measured barriers count from H₂ dissolved in the oxide, which could move that first error by 0.1 eV (6%) either way. Those are all in Si, SiGe, SiC or SiO₂, and no other material's, passivant's or step's energy was checked. r²SCAN's anharmonic X–H stretches were on average 2.6% from 12 measured ones, some of them on free surfaces. That failed our check, as it did no better between like cases than predicting no change. Against 10 measured levels of dangling bonds at Si and SiC under SiO₂, HSE06 was 0.58 eV off on average (28% of the gap). That failed our check, as it did no better between like cases than predicting no change. On Si its +1/0 levels were on average 0.31 eV too low (28%), and its 0/−1 levels 0.13 eV too high (12%). On SiC those of a C adatom over a second-layer C, which may not be the measured centre, were 2.01 eV too high (62%). On the hollow site, which was tried afterwards, its +1/0 level was 0.43 eV too low (13%), and its 0/−1 level 0.92 eV too high (28%). Against 46 measured levels of main-group defects in bulk crystals, placed in the middle of such stacks' channels, HSE06 gave a value for 43, and was 0.13 eV off on average (7% of the gap). That missed our marks, but beat predicting no change between like cases. Against 24 measured levels of transition metals placed likewise, HSE06 was 0.18 eV off on average (13% of the gap). That passed our check. Against 9 measured levels in insulators, which are less surely assigned, HSE06 gave a value for 7, and was 0.54 eV off on average (8% of the insulator's calculated gap), mostly too low. That missed our marks, but beat predicting no change between like cases. Against 36 measured valence offsets at insulators, HSE06 was 0.73 eV off on average (36% of their size), mostly too low. That missed our marks, but beat predicting no change between like cases. HSE06's isotropic hyperfine couplings were a median of 22% from 9 measured ones. That missed our marks, but beat predicting no change between like cases. For SiO₂ on the polar faces of 4H-SiC, the HSE06 barrier for holes from 4H-SiC into amorphous SiO₂, at its (0001) face, is 0.64 eV (23%) under the median of 4 laboratories' measurements, which span 1.1 eV. For SiO₂ on the polar faces of 4H-SiC, the HSE06 barrier for electrons from the valence edge of 4H-SiC into amorphous SiO₂, at its (0001) face, is 0.72 eV (12%) under one laboratory's measurement."], "members": [{"member": "2 H", "note": "In HSE06 these two charges are never the lowest together. In HSE06's charge +2 the passivant has left the vacancy's neighbours, and bonds only to O242, O273 and O275. That charge's energies and levels are those of the open vacancy with the passivant beside it. In HSE06's charge +1 the passivant has left the vacancy's neighbours, and bonds only to O242 and O273. That charge's energies and levels are those of the open vacancy with the passivant beside it. Bare: In HSE06's charge −2 one of the stack's own H atoms has left its bond (C2–H187), which makes another defect. Its energy and levels include that reaction.", "HSE06": -2.85, "HISS": -2.81, "TASK": -4.64, "r²SCAN": -3.43}, {"member": "F", "note": "Bare: In HSE06's charge −2 one of the stack's own H atoms has left its bond (C2–H187), which makes another defect. Its energy and levels include that reaction.", "HSE06": -0.18, "HISS": -0.08, "TASK": -0.79, "r²SCAN": -0.48}, {"member": "H", "note": "Bare: In HSE06's charge −2 one of the stack's own H atoms has left its bond (C2–H187), which makes another defect. Its energy and levels include that reaction.", "HSE06": 1.44, "HISS": 1.73, "TASK": 1.1, "r²SCAN": 0.94}, {"member": "N", "note": "Bare: In HSE06's charge −2 one of the stack's own H atoms has left its bond (C2–H187), which makes another defect. Its energy and levels include that reaction.", "HSE06": 0.67, "HISS": 0.88, "TASK": 0.26, "r²SCAN": 0.37}, {"member": "NH", "note": "In HSE06's charge +2 the group has come apart, as H284 has left it. Bare: In HSE06's charge −2 one of the stack's own H atoms has left its bond (C2–H187), which makes another defect. Its energy and levels include that reaction. With the passivant: In charge −1 the atoms ended in different forms in HSE06 and r²SCAN, so part of their difference is one of structure. With the passivant: In HSE06's charge −1 and −2 the defect's rebonding has left C32 short of a bond, about 4 Å away and 3.3 Å into the 4H-SiC from interface 2, the C face, (000-1), of 4H-SiC under SiO₂. A carrier on such an atom counts as staying at the defect, but the place given and the model of the images don't follow it there. ", "HSE06": 0.36, "HISS": 0.54, "TASK": 0.04, "r²SCAN": 0.06}, {"member": "S", "note": "Bare: In HSE06's charge −2 one of the stack's own H atoms has left its bond (C2–H187), which makes another defect. Its energy and levels include that reaction.", "HSE06": 0.09, "HISS": 0.29, "TASK": -0.18}], "agreement": {"margin": 0.05, "HISS against HSE06": {"on_each_member's_sign": {"agree": 6, "disagree": 0}, "on_each_pair's_order": {"agree": 15, "disagree": 0}, "mean_difference": 0.17, "mean_absolute_difference_as_percent_of_the_mean_size": 18.2, "mean_absolute_difference_in_changes_between_members_as_percent_of_their_mean_size": 6.6}, "TASK against HSE06": {"on_each_member's_sign": {"agree": 4, "disagree": 1, "too_close_to_tell": 1}, "on_each_pair's_order": {"agree": 15, "disagree": 0}, "mean_difference": -0.623, "mean_absolute_difference_as_percent_of_the_mean_size": 66.9, "mean_absolute_difference_in_changes_between_members_as_percent_of_their_mean_size": 35.2}, "r²SCAN against HSE06": {"on_each_member's_sign": {"agree": 5, "disagree": 0}, "on_each_pair's_order": {"agree": 10, "disagree": 0}, "mean_difference": -0.396, "mean_absolute_difference_as_percent_of_the_mean_size": 36.0, "mean_absolute_difference_in_changes_between_members_as_percent_of_their_mean_size": 8.1}}}]}